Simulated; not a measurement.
{"formula": "Tl2Al2Sb2O7", "space_group": "P-3m1", "property": "relaxed structure and formation energy", "method": {"name": "r²SCAN", "program": "our DFT code", "known_error": "On oxides and halides in our tests, it missed measured formation enthalpies by 0.07 eV per atom and volumes by 1% on average. Its competing phases and elements may have used any of our builds. Put on one zero, their energies agreed within 0.13 meV per atom in nine of ten, but about one magnetic run in fifty ended in another state."}, "notes": ["A learned potential took the relaxation's first steps, and DFT finished it. No distortion of lower symmetry was looked for, except any that an order of spins or orbitals brings, so the crystal may be unstable against one.", "The values with spin–orbit coupling rest on a further run, with no atom moved. All the others leave it out. In our tests on six compounds, our DFT code and VASP differed by 0.01 eV per atom on average in the coupling's effect on the formation energy.", "The hull is built from a list of measured and predicted phases of these elements, in the same method. Most of those were relaxed by a learned potential and then loosely by DFT, which in a few left the potential's cell as it was.", "Without spin–orbit coupling, which lowers free atoms of Tl, Pb, Bi and Po, the cohesive energy is too high.", "A label such as O1 counts that element's sites, in the structure's order.", "The formation energy is relative to hcp Tl, fcc Al, rhombohedral Sb and O₂ molecules.", "Our list of phases has no other structure of this formula, so none was compared.", "The gap in r²SCAN is typically 20 to 30% too narrow, by our tests."], "values": {"formation_energy_eV_per_atom": -1.999, "energy_above_hull_meV_per_atom": 12, "cohesive_energy_eV_per_atom": 4.79, "band_gap_eV": 3.42, "gap_is_direct": false, "least_direct_gap_eV": 3.49, "density_g_per_cm3": 5.82, "volume_Å3_per_atom": 17.97, "magnetic_order": "none", "formation_energy_with_spin_orbit_eV_per_atom": -1.966, "band_gap_with_spin_orbit_eV": 3.35, "least_direct_gap_with_spin_orbit_eV": 3.42, "dimensions_of_bonding": 3, "is_polar": false, "nearest_neighbours_Å": {"Al–O": 1.71, "Sb–O": 1.95, "Tl–O": 3.04}, "neighbours": {"Tl": "9 O (6 at 3.04 and 3 at 3.06 Å)", "Al": "4 O (1 at 1.71 and 3 at 1.77 Å) [AlO₄ tetrahedron]", "Sb": "3 O at 1.95 Å [SbO₃ trigonal pyramid]", "O1": "2 Al at 1.71 Å (180° apart)", "O2": "1 Al at 1.77 Å, 1 Sb at 1.95 Å (Al–O–Sb 126°) and 3 Tl (2 at 3.04 and 1 at 3.06 Å)"}, "shortest_distances_of_other_pairs_Å": {"Al–Sb": 3.31, "Al–Al": 3.42, "Tl–Tl": 3.62, "Tl–Sb": 3.67, "Tl–Al": 3.69}, "lowest_mixture_of_other_formulas": [{"formula": "TlSbO2", "space_group": "Pbcm", "share_of_atoms": 0.615, "formation_energy_eV_per_atom": -1.201, "structure_is_from": "our own calculations"}, {"formula": "Al2O3", "space_group": "R-3c", "share_of_atoms": 0.385, "formation_energy_eV_per_atom": -3.308, "structure_is_from": "the Materials Project"}], "energy_above_that_mixture_meV_per_atom": 12}, "structure": {"cell": {"a": 5.686, "c": 8.345}, "sites": [["Tl", "2d", "1/3", "2/3", 0.4082], ["Al", "2c", 0, 0, 0.205], ["Sb", "2d", "1/3", "2/3", 0.8481], ["O", "1a", 0, 0, 0], ["O", "6i", 0.168, 0.832, 0.7193]], "relaxed_in": "r²SCAN", "before_relaxation": {"source": "a calculated one, made by putting other elements into a structure from the Materials Project or the Crystallography Open Database and relaxing it with the learned potential PET-OMat", "space_group": "P-3m1", "cell": {"a": 5.75, "c": 8.599}, "sites": [["Tl", "2d", "1/3", "2/3", 0.4076], ["Al", "2c", 0, 0, 0.2008], ["Sb", "2d", "1/3", "2/3", 0.849], ["O", "1a", 0, 0, 0], ["O", "6i", 0.1673, 0.8327, 0.723]]}}, "notes_on_the_results": {"notes": ["Through its 9 O, Tl shares faces with 3 Tl and 1 Sb, edges with 3 Al and 3 Sb, and corners with 6 Tl and 3 Al. Through its 4 O, Al shares edges with 3 Tl, and corners with 3 Tl, 1 Al (Al–O–Al 180°) and 3 Sb. Through its 3 O, Sb shares a face with 1 Tl, edges with 3 Tl, and corners with 3 Al.", "No moments survive from a start with parallel spins.", "The band gap is indirect, from a point near k = (0.22, 0.22, 0.5) to K. The least direct gap lies at K. Here k is in the reciprocal axes of the conventional cell."]}, "run_times": {"relaxation_and_ground_state": ["Our DFT code, r²SCAN single point, 2 runs (13 atoms): 8 s (36 k-points) and 14 s (48 k-points, spin-polarised) on 4 vCPUs (Intel Xeon).", "Our DFT code, r²SCAN relaxation (13 atoms, 48 k-points, 7 steps): 12 s on 4 vCPUs (Intel Xeon).", "Our DFT code, r²SCAN relaxation (13 atoms, 240 k-points, 2 steps): 5 s on 16 vCPUs (AMD EPYC).", "Our DFT code, r²SCAN single point with band energies, 2 runs (13 atoms, 48 k-points): 7 s (bands at 15 k-points) and 10 s (bands at 40 k-points) on 4 vCPUs (Intel Xeon).", "Our DFT code, r²SCAN+SOC single point with band energies (13 atoms, 36 k-points, bands at 10 k-points): 6 s on 16 vCPUs (Intel Xeon).", "Together these used 6.3 vCPU-minutes."]}}